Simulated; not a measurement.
{"formula": "CaLuCuSeS2", "space_group": "Cmcm", "property": "band gap", "method": {"name": "HSE06, without phonons or spin–orbit coupling, but for the values that name the coupling", "program": "dft", "known_error": "In our tests on 80 compounds of Cu or Ag, HSE06 missed the measured gap by 0.35 eV on average, and was usually too narrow."}, "notes": ["Coordinates of k are in the reciprocal axes of the conventional cell."], "values": {"band_gap_eV": 2.12, "gap_type": "indirect", "valence_top_at": "Γ", "conduction_bottom_at": "zone-boundary point k = (0, 1, 0)", "least_direct_gap_eV": 2.21, "least_direct_gap_at": "zone-boundary point k = (0, 1, 0)", "band_gap_with_spin_orbit_eV": 2.09}, "structure": {"cell": {"a": 3.837, "b": 12.841, "c": 10.316}, "sites": [["Ca", "4c", 0, 0.2315, 0.25], ["Lu", "4a", 0, 0, 0], ["Cu", "4c", 0, 0.5249, 0.25], ["Se", "4c", 0, 0.9063, 0.25], ["S", "8f", 0, 0.3665, 0.5737]], "relaxed_in": "r²SCAN", "starting_structure": "a calculated one from the Open Quantum Materials Database"}, "ground_state": {"method": "r²SCAN", "program": "dft", "energy_above_hull_meV_per_atom": 17, "band_gap_eV": 1.48, "magnetic_order": "none"}, "notes_on_the_results": {"notes": ["The gap with spin–orbit coupling is HSE06's, less the 0.03 eV that the coupling takes from the gap in r²SCAN on this structure."]}, "run_times": {"this_property": ["HSE06 single point (12 atoms, 96 k-points): 29 s on 16 vCPUs (AMD EPYC).", "r²SCAN+SOC single point with band energies (12 atoms, 48 k-points, with a search for the band edges over many further k-points): 8 s on 16 vCPUs (AMD EPYC).", "Together these used 9.9 vCPU-minutes.", "Of these, the runs added for a study of the band edges with spin–orbit coupling (methods run: r²SCAN+SOC) used 2.1 vCPU-minutes.", "A calculation may also rest on runs that weren't added for it."]}}